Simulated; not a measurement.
{"formula": "Ca2Pt7GaP3", "space_group": "I-4m2", "property": "optical response and colour of a metal", "method": {"name": "r²SCAN", "program": "dft", "known_error": "In our tests on 21 metals, its reflectance near 633 nm missed the measured one by 4 percentage points in the median, but by 19 to 28 in copper, TiN and AuAl₂, and in an earlier test by 38 in VN."}, "notes": ["The spectrum is that of independent particles, without local fields or spin–orbit coupling. The free electrons' damping isn't calculated, but taken as 0.1 eV. The transitions between bands are smeared by 0.1 eV, and their lifetimes, which would smooth peaks and dips, are left out.", "A reflectance is a flat surface's at normal incidence, and the colour is that of its mirror reflection in daylight. They and ε are means over polarisations. The film is free-standing and has that mean ε, and the sunlight is AM1.5G. The sphere is far smaller than the wavelength, and a value for a range is a mean over photon energy.", "The lowest plasmon is taken as the first energy at which ε₁ rises through zero with an ε₂ under 2, or under 5 if that zero is sharp. The strongest peak of energy loss can lie far higher. Over 8 eV ε₁ often grazes zero, so the plasmon can be many eV wide, and another zero could have counted. Its energy hasn't been tested against measurement."], "structure": {"cell": {"a": 4.009, "c": 27.098}, "sites": [["Ca", "4e", 0, 0, 0.3335], ["Pt", "2a", 0, 0, 0], ["Pt", "4e", 0, 0, 0.2065], ["Pt", "4f", 0, 0.5, 0.0724], ["Pt", "4f", 0, 0.5, 0.5745], ["Ga", "2b", 0, 0, 0.5], ["P", "2c", 0, 0.5, 0.25], ["P", "4e", 0, 0, 0.1224]], "relaxed_in": "r²SCAN", "starting_structure": "a calculated one, made by putting other elements into a structure from the Materials Project or the Crystallography Open Database and relaxing it with the learned potential PET-OMat"}, "values": {"unscreened_plasma_energy_of_free_electrons_eV": 2.39, "least_unscreened_plasma_energy_over_polarisations_eV": 0.85, "polarisation_of_plasmon_and_onset": "across c", "lowest_plasmon_eV": 15.91, "interband_onset_eV": null, "reflectance_percent": {"450 nm": 48, "550 nm": 52, "633 nm": 58, "650 nm": 58}, "permittivity_at_633_nm": {"ε1": -1.6, "ε2": 24}, "interband_ε2": {"0.5 eV": 35, "0.75 eV": 28, "1 eV": 33, "1.25 eV": 29, "1.5 eV": 34, "2 eV": 23, "3 eV": 11, "5 eV": 7.0}, "plasmonic_quality_−ε1/ε2_at_633_nm": 0.07, "colour_CIELAB": {"L*": 78, "a*": 1, "b*": 5, "C*": 5}, "sunlight_absorbed_by_an_opaque_piece_percent": 45, "daylight_through_a_10_nm_film_percent": 24, "width_of_hyperbolic_range_eV": 0.0, "absorption_of_a_small_sphere_in_water_um2_per_um3": {"400 to 700 nm": 17, "700 to 1350 nm": 3.9}, "mean_interband_ε2_from_800_to_2500_nm": 31}, "ground_state": {"method": "r²SCAN", "program": "dft", "energy_above_hull_meV_per_atom": 0, "magnetic_order": "none"}, "notes_on_the_results": {"notes": ["The free electrons' plasma energy is 2.39 eV (2.9 across c and 0.9 along c). The plasmon is given for light polarised across c, where the crystal conducts best. That polarisation's ε₁ first rises through zero at 0.48 eV, but with an ε₂ of 45 that is too damped to count as a plasmon. The lowest zero that is sharp, or has little loss, is the plasmon at 15.91 eV.", "Up to 8 eV, the mean ε₂ of the transitions between bands has a local peak of 35 at 1.5 eV. For light polarised across c, the ε₂ of the transitions between bands is already over 1 at 0.3 eV, the lowest energy that is looked at, so no onset is given. A clear window, in which it stays under 1 just above the plasmon, is looked for only where the plasmon lies under 5 eV.", "At 633 nm, depending on the polarisation, it reflects 57% across c and 59% along c, a contrast of 3 points by the unrounded values.", "The absorption of a small sphere of it in water has no strong, clear peak between 0.5 and 5 eV, but rises to 52 μm² per μm³ by 5 eV. The sphere's plasmon needs ε₁ near −3.5 and a small ε₂.", "From 2.89 eV to 3.84 eV, ε₁ is negative for one polarisation and positive for another, and that is the widest of several such stretches. But to count as hyperbolic it has to be larger in size than ε₂ in both, and no such range is 0.05 eV wide. Within that stretch it comes nearest at 3.47 eV, where ε is 1.5 + 8.1i across c and −1.7 + 9.4i along c."]}, "run_times": {"this_property": ["r²SCAN single point with independent-particle optics (13 atoms, 288 k-points, 200 bands, k·p interpolation between the k-points): 3.4 min on 4 vCPUs (AMD EPYC)."]}}